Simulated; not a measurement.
{"material": "amorphous SiO₂/largely crystalline HfO₂ with an oxide layer of 75% Pm and 25% Sn", "family": "dipole layers between amorphous silica and largely crystalline hafnia", "design": {"dopant": "Sn", "codopant": "Pm", "share": 75}, "added_cations_1e14_per_cm2": {"Pm": 5.44, "Sn": 1.81}, "method": "Learned potentials made this structure. NEP89 quenched the two films, and PET-MAD relaxed them, and then, with every mass set to 25 u, melted the middle of the stack at 5000 K, held it at 3200 K for 4.5 ps, cooled it to 1400 K in 9 ps and then to 100 K, and relaxed it. r²SCAN in our DFT code at 500 eV (PAW, Γ point, dipole correction) then relaxed it for up to 12 steps, towards 0.12 eV/Å. Atoms tagged 0 stayed where the potentials put them, and those tagged 2 moved as one body. The undoped stacks' and crystalline oxides' values were calculated beforehand in our DFT code, with the same PAW files. A threshold shift is the vacuum step of a blank, which is the same stack with a layer of HfO₂, less this stack's. The learned potential is poor for open 4f shells, so it melted La in place of Pm, and only the DFT relaxation tells the two apart. There Pm is trivalent, with its 4f electrons held in the core, so their levels are left out of the gap.", "check_against_measurements": "This method missed its check: for six elements, differences between mean shifts were 0.32 V off, where 0.25 was allowed and predicting no change gives 0.44. That supports a large change's direction, and not its size. The other quantities are unchecked. No measured shift was compared for Pm. No measured shift was compared for Sn.", "limits": "There is no silicon channel, gate metal or fixed charge, and the layer was put at the interface by hand. The potentials have no explicit long-range electrostatics. PET-MAD's energies favour large dipoles more than r²SCAN's do, so it probably exaggerates differences between layers. The slab's free faces can set its gap. The melt's height is fixed by an assumed volume for each oxide, which the added thickness mostly repeats.", "note": "This is one small glass. Its step scatters from glass to glass by 0.6 to 1.2 V, depending on the layer, so only the mean of many is a prediction. A state's shares are as our DFT code divides it among the atoms, and another division would give other shares.", "caution": "Some of these results are doubtful; see the notes after them.", "zero_of_the_shifts": "The blank only adds HfO₂ to HfO₂, which should shift nothing, yet its vacuum step lies 0.26 ± 0.05 V from that of the stack with no layer, for an unknown cause. So the zero of these shifts is unsure by about that much, and those from the blank were mostly more negative than the measured ones.", "threshold_shift_of_all_cells_V": {"mean": -0.425, "standard_error": 0.08, "cells": 123, "mean_from_the_stack_with_no_layer": -0.168}, "r2SCAN": {"vacuum_step_hafnia_less_silica_eV": -1.096, "slab_gap_eV": 3.826, "highest_filled_state_shares": {"O": 0.95, "Si": 0.0, "Hf": 0.02, "Pm": 0.03, "Sn": 0.01}, "lowest_empty_state_shares": {"O": 0.63, "Si": 0.03, "Hf": 0.06, "Pm": 0.09, "Sn": 0.18}, "threshold_shift_V": -0.398, "largest_force_left_eV_per_angstrom": 0.091, "dopants": {"Pm": {"effective_coordination_number": 5.27, "oxygen_bond_angstrom": 2.357, "share_of_its_oxygens_on_Si": 0.2, "share_of_its_oxygens_on_Hf": 0.72}, "Sn": {"effective_coordination_number": 4.71, "oxygen_bond_angstrom": 2.015, "share_of_its_oxygens_on_Si": 0.2, "share_of_its_oxygens_on_Hf": 0.7}}, "Si_O_Si_bridges": 45, "oxygens_on_one_Si": 6, "O_O_bonds": 0}, "HSE06_on_that_structure": {"vacuum_step_hafnia_less_silica_eV": -1.192, "slab_gap_eV": 4.892}, "structure_from_the_learned_potentials": {"cell_angstrom": [10.5, 10.5, 29.0], "elements": "O Si Si O O Si Si O O Si O O Si O O O O O Si O O O O O O O O O Si O O Si O O O Si Si O O O Si O O O Si O O Si O O Si Si Si O Si O O O O Si O O Si Si Si O Si Si O O O O Hf Hf O Hf Hf O O O Hf Hf O O O O O O O O O O Hf O O O Hf Hf Hf O O O O O O Hf O Hf O O O O O O O O O Hf Hf Hf O O O Hf O O O Hf O O Hf Hf Hf O O Hf O O Hf O O Hf O Hf O O Pm O Sn Pm O Sn O O Pm O O Pm O O Pm O Pm O O", "tags": "100010111110100100110000101010101110111100001000010111000110101000100110121112112212122212122221121221112221121211222221211111121211212222111122111111111111111111111", "positions_angstrom": [[10.395, 0.083, 9.874], [2.773, 7.508, 5.94], [5.548, 6.995, 6.744], [3.584, 1.217, 7.685], [3.07, 1.995, 10.132], [3.217, 6.475, 8.451], [8.997, 5.34, 10.138], [3.09, 4.342, 11.034], [3.118, 9.82, 9.518], [3.765, 8.596, 10.404], [7.693, 2.579, 9.144], [2.497, 7.604, 7.54], [3.976, 2.995, 11.059], [8.548, 8.969, 5.782], [0.393, 4.509, 6.519], [9.187, 10.296, 12.302], [6.854, 7.806, 7.256], [10.115, 5.268, 8.882], [3.705, 0.814, 9.229], [5.387, 8.78, 10.339], [9.142, 8.653, 8.353], [6.147, 5.694, 5.983], [2.276, 0.732, 5.553], [8.913, 0.657, 7.32], [1.225, 6.032, 11.271], [10.33, 0.14, 5.175], [1.341, 0.116, 12.179], [8.212, 4.478, 7.226], [10.371, 0.473, 11.485], [4.796, 1.503, 5.403], [9.378, 4.359, 11.334], [2.027, 4.667, 6.473], [3.274, 7.111, 9.947], [10.31, 2.072, 11.72], [5.215, 0.798, 9.789], [0.05, 9.358, 8.773], [6.511, 3.736, 9.279], [4.185, 2.432, 12.558], [6.472, 10.456, 12.022], [0.506, 8.178, 12.344], [6.69, 4.342, 6.683], [7.545, 0.778, 5.059], [4.416, 7.71, 5.788], [2.776, 3.269, 6.063], [6.218, 10.213, 10.466], [5.593, 3.934, 7.826], [2.401, 5.958, 5.505], [9.656, 5.201, 7.334], [9.346, 6.672, 6.724], [9.2, 3.424, 13.798], [8.824, 0.057, 5.787], [2.215, 5.106, 12.143], [0.305, 7.313, 10.976], [0.752, 8.177, 9.687], [1.202, 10.078, 5.88], [2.55, 5.073, 7.961], [4.798, 6.534, 8.105], [9.248, 6.833, 10.792], [5.452, 3.418, 10.447], [6.364, 1.635, 5.816], [7.442, 5.051, 9.706], [6.475, 1.238, 7.398], [10.105, 3.482, 12.464], [3.366, 1.736, 6.17], [7.773, 1.135, 8.382], [0.888, 9.844, 7.471], [1.797, 9.142, 12.679], [8.456, 7.984, 7.048], [6.737, 3.186, 5.571], [3.215, 5.679, 13.264], [7.532, 10.468, 9.511], [1.851, 8.677, 5.287], [4.451, 3.161, 19.814], [4.607, 2.169, 23.515], [2.144, 9.077, 14.24], [8.237, 3.278, 19.76], [1.082, 8.85, 19.789], [2.856, 1.021, 23.939], [7.219, 2.744, 15.648], [6.136, 1.96, 20.252], [2.854, 10.087, 22.412], [6.359, 10.085, 22.41], [2.646, 2.177, 19.448], [4.606, 3.422, 21.933], [9.902, 9.745, 15.582], [6.359, 8.712, 23.88], [9.857, 8.711, 23.891], [8.118, 8.674, 21.929], [3.864, 4.193, 15.59], [2.854, 6.273, 23.94], [7.891, 7.132, 18.414], [4.607, 0.698, 22.124], [9.854, 4.831, 22.416], [8.106, 5.95, 22.12], [6.358, 1.02, 23.938], [2.839, 9.986, 20.251], [6.332, 0.613, 18.819], [4.606, 7.42, 23.512], [4.878, 5.86, 14.488], [1.098, 8.674, 21.929], [8.109, 3.424, 21.932], [9.834, 9.868, 20.342], [6.389, 9.549, 20.267], [6.483, 4.612, 20.182], [1.106, 0.701, 22.123], [2.853, 4.833, 22.418], [4.605, 5.947, 22.126], [1.048, 3.578, 19.775], [1.924, 1.748, 16.612], [6.358, 3.462, 23.886], [9.827, 4.572, 20.38], [8.108, 0.701, 22.12], [0.985, 10.071, 18.146], [5.137, 7.02, 18.853], [1.105, 3.422, 21.936], [2.852, 8.713, 23.88], [6.356, 6.272, 23.939], [8.108, 2.168, 23.514], [6.356, 4.834, 22.415], [8.327, 8.648, 19.715], [4.607, 8.672, 21.929], [4.702, 1.688, 15.169], [8.352, 4.604, 18.222], [5.367, 3.154, 16.478], [10.133, 7.51, 19.326], [10.059, 2.263, 19.286], [0.859, 4.821, 18.177], [8.108, 7.42, 23.511], [5.964, 7.515, 14.074], [9.852, 3.46, 23.89], [9.794, 6.095, 17.789], [2.856, 0.662, 17.997], [1.103, 7.421, 23.513], [7.638, 2.045, 18.201], [9.853, 6.268, 23.941], [9.857, 10.082, 22.414], [9.856, 1.017, 23.941], [1.104, 5.948, 22.125], [4.396, 8.589, 19.799], [2.903, 4.574, 20.28], [4.792, 4.332, 18.198], [6.512, 5.657, 18.385], [2.856, 3.462, 23.891], [1.105, 2.167, 23.518], [1.14, 4.027, 12.878], [0.906, 7.199, 16.864], [4.728, 9.174, 15.176], [2.629, 7.596, 19.376], [7.922, 4.536, 15.075], [2.982, 6.011, 17.686], [8.004, 9.976, 18.271], [1.137, 8.986, 16.071], [6.804, 10.3, 14.785], [9.164, 5.839, 15.842], [8.126, 8.965, 13.756], [6.299, 5.182, 16.352], [4.694, 9.909, 18.319], [2.666, 2.496, 14.551], [6.377, 4.57, 13.794], [4.031, 7.034, 15.891], [9.569, 0.99, 17.337], [4.774, 1.838, 17.967], [6.427, 1.814, 13.485], [2.921, 9.656, 16.574], [3.187, 8.736, 11.927]]}, "structure_after_r2SCAN": {"cell_angstrom": [10.5, 10.5, 29.0], "elements": "O Si Si O O Si Si O O Si O O Si O O O O O Si O O O O O O O O O Si O O Si O O O Si Si O O O Si O O O Si O O Si O O Si Si Si O Si O O O O Si O O Si Si Si O Si Si O O O O Hf Hf O Hf Hf O O O Hf Hf O O O O O O O O O O Hf O O O Hf Hf Hf O O O O O O Hf O Hf O O O O O O O O O Hf Hf Hf O O O Hf O O O Hf O O Hf Hf Hf O O Hf O O Hf O O Hf O Hf O O Pm O Sn Pm O Sn O O Pm O O Pm O O Pm O Pm O O", "tags": "100010111110100100110000101010101110111100001000010111000110101000100110121112112212122212122221121221112221121211222221211111121211212222111122111111111111111111111", "positions_angstrom": [[10.383, 0.114, 9.818], [2.773, 7.508, 5.94], [5.548, 6.995, 6.744], [3.584, 1.217, 7.685], [3.024, 2.014, 10.015], [3.217, 6.475, 8.451], [8.988, 5.358, 10.132], [3.123, 4.341, 11.011], [3.094, 9.786, 9.445], [3.764, 8.576, 10.332], [7.696, 2.568, 9.153], [2.497, 7.604, 7.54], [3.952, 2.973, 10.949], [8.548, 8.969, 5.782], [0.393, 4.509, 6.519], [9.187, 10.13, 12.197], [6.854, 7.806, 7.256], [10.115, 5.268, 8.882], [3.684, 0.783, 9.213], [5.378, 8.688, 10.148], [9.142, 8.653, 8.353], [6.147, 5.694, 5.983], [2.276, 0.732, 5.553], [8.913, 0.657, 7.32], [1.131, 5.945, 11.101], [10.33, 0.14, 5.175], [1.338, 0.138, 12.089], [8.212, 4.478, 7.226], [10.318, 0.424, 11.444], [4.796, 1.503, 5.403], [9.35, 4.344, 11.306], [2.027, 4.667, 6.473], [3.239, 7.086, 9.95], [10.243, 2.02, 11.726], [5.173, 0.738, 9.854], [0.05, 9.358, 8.773], [6.518, 3.741, 9.271], [4.111, 2.247, 12.374], [6.514, 10.185, 11.934], [0.644, 8.12, 12.311], [6.69, 4.342, 6.683], [7.545, 0.778, 5.059], [4.416, 7.71, 5.788], [2.776, 3.269, 6.063], [6.212, 10.09, 10.373], [5.593, 3.934, 7.826], [2.401, 5.958, 5.505], [9.656, 5.201, 7.334], [9.346, 6.672, 6.724], [9.242, 3.45, 13.775], [8.824, 0.057, 5.787], [2.163, 5.131, 12.028], [0.299, 7.303, 10.946], [0.752, 8.188, 9.677], [1.202, 10.078, 5.88], [2.55, 5.073, 7.961], [4.798, 6.534, 8.105], [9.228, 6.853, 10.787], [5.445, 3.378, 10.402], [6.364, 1.635, 5.816], [7.436, 5.058, 9.691], [6.475, 1.238, 7.398], [10.093, 3.461, 12.412], [3.366, 1.736, 6.17], [7.773, 1.135, 8.382], [0.888, 9.844, 7.471], [1.856, 9.179, 12.589], [8.456, 7.984, 7.048], [6.737, 3.186, 5.571], [3.057, 5.956, 13.045], [7.511, 10.432, 9.449], [1.851, 8.677, 5.287], [4.116, 3.216, 19.259], [4.276, 2.221, 22.934], [2.182, 9.274, 14.16], [7.874, 3.292, 19.166], [0.734, 8.855, 19.23], [2.525, 1.072, 23.358], [6.846, 2.81, 14.99], [5.937, 2.053, 19.701], [2.522, 10.138, 21.83], [6.028, 10.137, 21.829], [2.268, 2.212, 18.921], [4.275, 3.474, 21.352], [9.632, 9.691, 15.164], [6.028, 8.764, 23.299], [9.526, 8.763, 23.31], [7.786, 8.726, 21.347], [3.718, 3.941, 14.896], [2.523, 6.325, 23.359], [7.529, 7.176, 17.884], [4.276, 0.749, 21.543], [9.523, 4.883, 21.835], [7.775, 6.002, 21.539], [6.026, 1.072, 23.357], [2.544, 10.07, 19.584], [6.082, 0.67, 18.285], [4.275, 7.471, 22.931], [4.772, 5.958, 14.171], [0.767, 8.725, 21.347], [7.778, 3.476, 21.35], [9.514, 9.885, 19.805], [6.064, 9.615, 19.728], [6.12, 4.662, 19.605], [0.774, 0.752, 21.542], [2.522, 4.884, 21.837], [4.274, 5.999, 21.544], [0.681, 3.568, 19.201], [1.6, 1.482, 16.054], [6.027, 3.513, 23.305], [9.48, 4.614, 19.785], [7.777, 0.752, 21.538], [0.498, 10.132, 17.644], [4.78, 7.01, 18.433], [0.774, 3.474, 21.355], [2.521, 8.764, 23.298], [6.025, 6.324, 23.357], [7.777, 2.219, 22.932], [6.025, 4.885, 21.834], [8.006, 8.672, 19.189], [4.276, 8.724, 21.347], [4.416, 1.337, 14.954], [7.993, 4.633, 17.659], [5.074, 3.09, 16.015], [9.778, 7.52, 18.845], [9.679, 2.292, 18.66], [0.568, 4.798, 17.61], [7.777, 7.471, 22.93], [5.768, 7.682, 13.942], [9.521, 3.511, 23.308], [9.484, 6.092, 17.322], [2.576, 0.651, 17.563], [0.772, 7.472, 22.931], [7.258, 2.113, 17.504], [9.522, 6.32, 23.359], [9.525, 10.133, 21.832], [9.525, 1.068, 23.36], [0.773, 6.0, 21.543], [4.098, 8.644, 19.226], [2.573, 4.62, 19.675], [4.419, 4.36, 17.62], [6.158, 5.704, 17.827], [2.525, 3.514, 23.31], [0.774, 2.218, 22.937], [1.159, 3.976, 12.76], [0.618, 7.195, 16.498], [4.557, 9.133, 15.277], [2.314, 7.589, 19.065], [7.706, 4.591, 14.581], [2.621, 6.075, 17.415], [7.754, 10.04, 17.778], [0.856, 9.015, 15.779], [6.646, 10.274, 14.731], [8.827, 5.992, 15.387], [7.866, 8.9, 13.605], [6.028, 5.109, 15.841], [4.622, 9.867, 17.653], [2.485, 2.193, 14.098], [6.352, 4.975, 13.222], [3.902, 6.911, 15.714], [9.206, 0.962, 16.772], [4.398, 1.84, 17.594], [6.1, 1.461, 13.325], [2.607, 9.291, 16.638], [3.264, 8.825, 11.862]]}, "notes_on_the_results": {"known_limit": "Where our DFT code holds a lanthanide's 4f shell in the core, it uses pslibrary's PAW files with an added f projector. That projector was set by agreement with VASP, so a repeat in VASP isn't wholly independent. "}, "run_times": ["melt and quench of 2 cells with the learned potential PET-MAD, 64 runs (165 atoms): 2,199 to 6,314 s each on 4 vCPUs (AMD EPYC, Intel Xeon).", "r²SCAN relaxation in our DFT code, 126 runs (165 atoms): 157 to 1,215 s each on 16 vCPUs (AMD EPYC, Intel Xeon).", "HSE06 single point in our DFT code, 4 runs (165 atoms): 413 to 1,012 s each on 16 vCPUs (AMD EPYC, Intel Xeon)."]}